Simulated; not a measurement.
{"formula": "La4Bi2S9", "space_group": "Pnma", "property": "Bader charges", "method": {"name": "r²SCAN+rVV10, with Bader's analysis of the density", "program": "our DFT code", "known_error": "In our tests on over 100 crystals, our DFT code's and VASP's mean charges of an element differed by 0.01 e in the median, and by about 0.3 e at most, in perchlorates, where our DFT code's match a calculation with all the electrons."}, "notes": ["Sites are numbered by element in the order of the structure's list, and are given only where an element's atoms differ by 0.05 e or more.", "A Bader charge is not an oxidation state: in a salt it's usually smaller, and in an alloy it also counts how the atoms share the space.", "Our own script averages the atoms' charges, and gives any maximum of the density on a bond between two like atoms of a non-metal or metalloid to those atoms.", "The values leave out spin–orbit coupling."], "caution": "The crystal's structure or ground state is in some doubt; see the notes after the results.", "structure": {"cell": {"a": 28.467, "b": 4.025, "c": 12.907}, "sites": [["La", "4c", 0.0509, 0.25, 0.2444], ["La", "4c", 0.1866, 0.25, 0.1124], ["La", "4c", 0.3075, 0.25, 0.9319], ["La", "4c", 0.3206, 0.25, 0.2674], ["Bi", "4c", 0.0606, 0.25, 0.5742], ["Bi", "4c", 0.4344, 0.25, 0.4445], ["S", "4c", 0.1341, 0.25, 0.9013], ["S", "4c", 0.1453, 0.25, 0.322], ["S", "4c", 0.1574, 0.25, 0.598], ["S", "4c", 0.2558, 0.25, 0.7358], ["S", "4c", 0.2687, 0.25, 0.469], ["S", "4c", 0.3881, 0.25, 0.6286], ["S", "4c", 0.4396, 0.25, 0.2115], ["S", "4c", 0.4602, 0.25, 0.9049], ["S", "4c", 0.4987, 0.25, 0.6119]], "relaxed_in": "r²SCAN+rVV10", "starting_structure": "a calculated one from the Materials Project"}, "values": {"mean_charges_e": {"La": 1.92, "Bi": 1.39, "S": -1.16}, "charges_of_unlike_sites_e": {"S1": -1.14, "S2": -1.21, "S3": -1.2, "S4": -1.27, "S5": -1.28, "S6": -1.15, "S7": -0.99, "S8": -1.13, "S9": -1.07}, "mean_basin_volumes_Å3": {"La": 20.8, "Bi": 21.6, "S": 27.0}}, "ground_state": {"method": "r²SCAN+rVV10", "program": "our DFT code", "energy_above_hull_meV_per_atom": 13, "magnetic_order": "none"}, "notes_on_the_results": {"notes": ["The remaining notes are on the crystal's structure and ground state.", "Spin–orbit coupling narrows the gap in r²SCAN+rVV10 little, if at all. In our tests on such compounds of Pb, Bi or Po, that gap was typically 20 to 30% narrower than HSE06's, which may itself be too wide."]}, "run_times": {"this_property": ["Our DFT code, r²SCAN+rVV10 single point with Bader charges (60 atoms, 28 k-points): 88 s on 16 vCPUs (AMD EPYC)."]}}